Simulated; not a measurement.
{"formula": "LuFeO3", "space_group": "Pnma", "property": "the gap in a hybrid made for molecules, with unscreened exchange at long range", "method": {"name": "a long-range corrected hybrid, starting from the crystal as relaxed in r²SCAN+U (U = 2.5 eV on Fe)", "program": "dft", "settings": {"hybrid": "LC-wPBE"}, "run_in": "LC-ωPBE", "as_run": ["The DFT code calculated the crystal as relaxed in r²SCAN+U, with no atom moved and in its magnetic order, in LC-ωPBE, which has no exact exchange at short range and 100% at long range, on PBE."], "in_general": "CAM-B3LYP (Yanai et al., 2004) and LC-ωPBE (Vydrov and Scuseria, 2006) lack a crystal's screening. Spin–orbit coupling and zero-point motion are left out. Allowing for those, in our tests CAM-B3LYP's gaps were 1 to 3 eV too wide in semiconductors and main-group oxides, and LC-ωPBE's 4 to 5, reaching 5 and 7 with partly filled d shells. CAM-B3LYP was within about 1 eV in alkali halides and alkaline-earth fluorides. The DFT code gives the levels and the moments. Our own scripts find the band edges, taking levels between the k-mesh's points from a like hybrid of shorter range."}, "notes": ["The DFT code calculated the crystal as relaxed in r²SCAN+U, with no atom moved and in its magnetic order, in LC-ωPBE, which has no exact exchange at short range and 100% at long range, on PBE."], "values": {"band_gap_by_LC-ωPBE_in_eV": 8.96}, "structure": {"cell": {"a": 5.553, "b": 7.588, "c": 5.204}, "sites": [["Lu", "4c", 0.0717, 0.25, 0.478], ["Fe", "4a", 0, 0, 0], ["O", "4c", 0.4519, 0.25, 0.6244], ["O", "8d", 0.1933, 0.5633, 0.6896]], "relaxed_in": "r²SCAN+U (U = 2.5 eV on Fe)", "starting_structure": "a measured one from the Crystallography Open Database"}, "notes_on_the_results": {"notes": ["Band gap (LC-ωPBE): 8.96 eV, direct, at the zone-boundary point k = (0, 0.5, 0.5). r²SCAN+U's own gap is 2.74 eV, and direct. Here k is in the reciprocal axes of the conventional cell.", "Moments in LC-ωPBE: Fe 4.00 (3.93 before) μB, with a net moment of 0.00 μB per formula unit."]}, "run_times": {"this_calculation": ["LC-ωPBE single point (20 atoms, 32 k-points, spin-polarised): 3.0 min on 16 vCPUs (AMD EPYC).", "The DFT code, double-range-separated hybrid single point with band energies (20 atoms, 32 k-points, bands at 2 k-points, spin-polarised): 2.4 min on 16 vCPUs (AMD EPYC).", "Together these used 85 vCPU-minutes."]}}